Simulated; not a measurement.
{"formula": "ThPt2Ge2", "space_group": "P4/nmm", "property": "electric field gradients and quadrupole couplings", "method": {"name": "r²SCAN", "program": "dft", "known_error": "These runs use's own PAW data, which differ from the ground state's."}, "notes": ["The gradients are for atoms at rest. Vzz is the tensor's principal value of largest size. A coupling is the size of eQVzz/h, for the isotope's tabulated quadrupole moment Q (Stone, IAEA, INDC(NDS)-0833, 2021). A site's number counts its element's sites in the structure's order.", "Spin–orbit coupling is left out, which can move the gradients at and beside Th and Pt. In our tests it moved some heavy elements' by next to nothing, and Bi's in Bi₂Se₃ by over half."], "caution": "Some of these results are doubtful; see the notes after them.", "structure": {"origin_choice": 2, "cell": {"a": 4.38, "c": 9.932}, "sites": [["Th", "2c", 0.25, 0.25, 0.2457], ["Pt", "2a", 0.75, 0.25, 0], ["Pt", "2c", 0.25, 0.25, 0.6213], ["Ge", "2b", 0.75, 0.25, 0.5], ["Ge", "2c", 0.25, 0.25, 0.8684]], "relaxed_in": "r²SCAN", "starting_structure": "a calculated one from the Materials Project"}, "values": {"sites": {"Th": {"Vzz_1e21_V_per_m2": 6.47, "asymmetry": 0.0, "isotope": "229Th", "quadrupole_coupling_size_MHz": 486, "highest_NQR_line_MHz": 146}, "Pt1": {"Vzz_1e21_V_per_m2": -16.9, "asymmetry": 0.0, "Vzz_axis": "along c"}, "Pt2": {"Vzz_1e21_V_per_m2": -3.1, "asymmetry": 0.0, "Vzz_axis": "along c (towards a neighbouring Ge)"}, "Ge1": {"Vzz_1e21_V_per_m2": -6.42, "asymmetry": 0.0, "isotope": "73Ge", "quadrupole_coupling_size_MHz": 30.4, "highest_NQR_line_MHz": 5.07}, "Ge2": {"Vzz_1e21_V_per_m2": -0.12, "asymmetry": 0.0, "isotope": "73Ge", "quadrupole_coupling_size_MHz": 0.582, "highest_NQR_line_MHz": 0.097}}}, "ground_state": {"method": "r²SCAN", "program": "dft", "energy_above_hull_meV_per_atom": 0, "magnetic_order": "none"}, "notes_on_the_results": {"notes": ["At Pt2, a coarser mesh of k-points changes the gradient by 9%.", "By Löwdin's projections in the DFT code, Pt1's d orbitals hold 8.96 electrons, and dxy + dx²−y² − (dxz + dyz)/2 − dz² is +0.06, with z along the axis of Vzz; Pt2's d orbitals hold 8.89 electrons, and dxy + dx²−y² − (dxz + dyz)/2 − dz² is −0.06, with z along the axis of Vzz. These counts move charge from anions to cations, so they compare only between sites with like neighbours, and to about 0.03 electron. A positive imbalance makes Vzz more positive, but uneven p orbitals, which aren't counted, often outweigh it.", "The gradient at Pt1 and Pt2 is what is left of large parts that cancel.", "At Th, Ge1 and Ge2, a coarser mesh of k-points may change the gradient by up to a quarter, or by 0.04 × 10²¹ V/m² where it is small.", "We haven't compared a gradient at Th, Pt1 and Pt2 with measurement, so the known error doesn't cover it."]}, "run_times": {"this_property": ["r²SCAN single point with electric field gradients (10 atoms, 2,028 k-points): 67 s on 4 vCPUs (Intel Xeon).", "r²SCAN single point with electric field gradients on a coarser k-mesh as a check (10 atoms, 968 k-points): 52 s on 4 vCPUs (Intel Xeon).", "r²SCAN single point (10 atoms, 486 k-points): 39 s on 4 vCPUs (AMD EPYC).", "Together these used 11 vCPU-minutes."]}}